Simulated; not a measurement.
{"material": "amorphous SiO₂/largely crystalline HfO₂ with an oxide layer of 50% Na and 50% Nb", "family": "dipole layers between amorphous silica and largely crystalline hafnia", "design": {"dopant": "Na", "codopant": "Nb", "share": 50}, "added_cations_1e14_per_cm2": {"Na": 3.63, "Nb": 3.63}, "method": "Learned potentials made this structure. NEP89 quenched the two films, and PET-MAD relaxed them, and then, with every mass set to 25 u, melted the middle of the stack at 5000 K, held it at 3200 K for 4.5 ps, cooled it to 1400 K in 9 ps and then to 100 K, and relaxed it. r²SCAN at 500 eV (PAW, Γ point, dipole correction) then relaxed it for up to 12 steps, towards 0.12 eV/Å. Atoms tagged 0 stayed where the potentials put them, and those tagged 2 moved as one body. The undoped stacks' and crystalline oxides' values were calculated beforehand in the DFT code, with the same PAW files. A threshold shift is the vacuum step of a blank, which is the same stack with a layer of HfO₂, less this stack's.", "check_against_measurements": "This method missed its check: for six elements, differences between mean shifts were 0.32 V off, where 0.25 was allowed and predicting no change gives 0.44. That supports a large change's direction, and not its size. The other quantities are unchecked. No measured shift was compared for Na. No measured shift was compared for Nb.", "limits": "There is no silicon channel, gate metal or fixed charge, and the layer was put at the interface by hand. The potentials have no explicit long-range electrostatics. PET-MAD's energies favour large dipoles more than r²SCAN's do, so it probably exaggerates differences between layers. The slab's free faces can set its gap. The melt's height is fixed by an assumed volume for each oxide, which the added thickness mostly repeats.", "note": "This is one small glass. Its step scatters from glass to glass by 0.6 to 1.2 V, depending on the layer, so only the mean of many is a prediction. A state's shares are as the DFT code divides it among the atoms, and another division would give other shares.", "zero_of_the_shifts": "The blank only adds HfO₂ to HfO₂, which should shift nothing, yet its vacuum step lies 0.26 ± 0.05 V from that of the stack with no layer, for an unknown cause. So the zero of these shifts is unsure by about that much, and those from the blank were mostly more negative than the measured ones.", "threshold_shift_of_all_cells_V": {"mean": -1.181, "standard_error": 0.086, "cells": 126, "mean_from_the_stack_with_no_layer": -0.92}, "r2SCAN": {"vacuum_step_hafnia_less_silica_eV": -0.377, "slab_gap_eV": 2.972, "highest_filled_state_shares": {"O": 0.95, "Si": 0.0, "Hf": 0.05, "Nb": 0.0, "Na": 0.0}, "lowest_empty_state_shares": {"O": 0.31, "Si": 0.01, "Hf": 0.03, "Nb": 0.65, "Na": 0.0}, "threshold_shift_V": -1.216, "largest_force_left_eV_per_angstrom": 0.098, "dopants": {"Na": {"effective_coordination_number": 4.59, "oxygen_bond_angstrom": 2.447, "share_of_its_oxygens_on_Si": 0.25, "share_of_its_oxygens_on_Hf": 0.75}, "Nb": {"effective_coordination_number": 4.86, "oxygen_bond_angstrom": 1.935, "share_of_its_oxygens_on_Si": 0.28, "share_of_its_oxygens_on_Hf": 0.67}}, "Si_O_Si_bridges": 44, "oxygens_on_one_Si": 8, "O_O_bonds": 0}, "structure_from_the_learned_potentials": {"cell_angstrom": [10.5, 10.5, 29.0], "elements": "O O O Si O O Si O O Si Si Si O O Si Si O Si O Si O Si Si Si O O Si O Si O O O Si Si O O Si O O Si O O Si O O O O O O O O O O Si O Si Si O O Si O O O O O O O O Si O O O O O O O Hf Hf Hf Hf Hf Hf O Hf O Hf O O O O Hf O Hf O O O Hf O O Hf O O O O O O Hf Hf O O O O Hf Hf O O O O O O O O O O Hf O O O O O Hf Hf Hf Hf O Hf O Hf O O O O O Hf Nb O O Na O Na O Na O Nb O Na Nb O O O O O O Nb", "tags": "10010000100000111011110111110010001010000100001011110011000110000111010121122221211111121222112222112211111121212121211121222121221122221212122111111111111111111111", "positions_angstrom": [[0.115, 8.783, 15.658], [1.394, 6.51, 7.454], [8.62, 4.161, 5.197], [1.452, 4.469, 11.121], [8.257, 10.079, 8.736], [5.277, 7.773, 5.668], [3.845, 8.242, 6.236], [9.301, 0.424, 6.635], [5.138, 8.392, 10.101], [4.896, 7.31, 8.947], [1.675, 0.043, 8.822], [8.517, 4.153, 8.325], [9.757, 8.275, 7.368], [2.667, 0.768, 7.785], [7.521, 0.729, 9.745], [9.183, 1.916, 12.106], [3.462, 5.097, 14.377], [6.628, 7.547, 6.522], [4.814, 5.894, 9.674], [6.894, 8.086, 13.9], [4.196, 2.185, 10.086], [9.411, 7.705, 10.791], [4.367, 3.67, 6.239], [6.439, 8.78, 10.985], [8.619, 1.344, 10.736], [0.093, 4.331, 10.298], [9.215, 4.76, 11.013], [6.098, 8.372, 12.498], [2.022, 5.938, 6.072], [6.277, 7.185, 8.089], [10.188, 9.008, 11.398], [3.202, 4.806, 6.105], [3.911, 0.792, 6.775], [8.727, 9.536, 7.286], [6.663, 2.078, 9.326], [3.847, 7.892, 7.84], [0.783, 10.228, 11.717], [3.892, 2.138, 5.817], [4.679, 3.568, 7.829], [0.535, 7.675, 8.175], [0.061, 2.708, 6.366], [8.407, 1.501, 13.462], [7.195, 4.681, 5.867], [7.486, 8.92, 6.455], [1.434, 8.998, 8.418], [0.747, 5.16, 5.355], [0.117, 1.162, 12.16], [3.81, 9.864, 5.994], [10.336, 7.182, 9.559], [6.566, 10.362, 10.723], [7.852, 8.064, 10.549], [3.838, 1.982, 12.949], [7.202, 4.192, 7.405], [10.064, 4.243, 6.016], [9.007, 3.579, 12.131], [3.882, 5.556, 10.927], [5.148, 2.332, 8.757], [7.341, 6.294, 5.806], [0.371, 0.977, 8.621], [3.691, 2.748, 11.532], [1.813, 10.482, 10.456], [2.702, 7.331, 5.482], [9.688, 4.899, 7.468], [8.979, 2.593, 8.441], [5.714, 4.137, 5.389], [1.256, 5.339, 12.479], [4.473, 4.21, 11.668], [8.161, 4.76, 9.784], [9.943, 1.676, 7.49], [3.634, 6.658, 12.061], [5.21, 1.019, 7.771], [6.116, 8.895, 15.117], [10.126, 0.621, 23.803], [1.002, 6.452, 14.933], [3.621, 1.466, 18.795], [1.377, 3.014, 21.787], [3.13, 4.431, 22.269], [1.377, 1.768, 23.375], [8.383, 7.013, 23.378], [7.413, 1.523, 17.634], [6.629, 4.432, 22.268], [4.882, 10.36, 19.449], [8.69, 0.727, 16.054], [8.578, 4.936, 18.998], [5.235, 3.408, 14.999], [4.027, 4.667, 16.345], [8.212, 3.257, 17.968], [8.388, 8.262, 21.796], [6.11, 1.54, 19.211], [1.379, 5.542, 21.988], [10.13, 9.677, 22.281], [1.381, 8.263, 21.795], [1.366, 8.808, 19.549], [3.187, 8.011, 14.456], [10.133, 8.309, 23.758], [3.128, 8.311, 23.751], [8.378, 1.766, 23.373], [3.127, 3.064, 23.744], [1.117, 0.709, 16.045], [1.892, 9.598, 14.946], [10.128, 3.062, 23.749], [4.878, 0.293, 21.984], [10.127, 9.492, 20.288], [1.208, 2.911, 18.282], [4.759, 6.513, 16.488], [5.041, 9.287, 17.893], [4.996, 3.29, 19.583], [0.872, 7.004, 16.896], [4.88, 5.546, 21.98], [1.111, 0.129, 18.461], [6.626, 3.062, 23.739], [3.2, 4.335, 20.024], [3.127, 9.679, 22.277], [8.394, 8.681, 19.589], [3.133, 5.868, 23.797], [10.167, 8.34, 18.114], [8.381, 0.289, 21.989], [10.169, 4.46, 20.119], [6.205, 1.149, 16.059], [3.144, 9.563, 20.143], [3.128, 0.623, 23.8], [10.132, 5.564, 17.786], [1.376, 0.291, 21.99], [4.876, 3.019, 21.785], [6.628, 9.68, 22.277], [6.599, 9.445, 20.163], [6.63, 5.869, 23.796], [8.447, 10.407, 18.374], [8.384, 3.014, 21.787], [8.381, 5.542, 21.985], [10.126, 10.128, 17.054], [4.435, 8.41, 16.214], [4.877, 1.769, 23.369], [4.882, 7.015, 23.375], [10.129, 5.867, 23.801], [10.13, 4.429, 22.273], [5.124, 3.935, 17.79], [1.38, 7.014, 23.379], [7.868, 6.843, 19.114], [6.631, 8.311, 23.749], [2.392, 8.442, 16.911], [4.88, 8.268, 21.793], [6.626, 0.622, 23.797], [1.446, 4.878, 19.065], [2.209, 1.623, 17.501], [7.27, 6.586, 14.098], [2.255, 5.278, 17.2], [5.533, 6.791, 19.91], [8.162, 9.199, 13.842], [0.161, 1.789, 20.13], [3.67, 0.03, 15.423], [5.874, 4.974, 13.481], [2.096, 3.021, 11.419], [2.463, 6.38, 13.67], [5.902, 0.762, 13.636], [9.457, 6.276, 13.976], [7.459, 0.309, 14.566], [1.574, 9.742, 13.025], [3.169, 2.561, 16.16], [6.583, 4.441, 20.092], [2.489, 5.244, 10.166], [9.272, 6.272, 11.67], [1.613, 6.896, 19.124], [4.61, 1.698, 14.716]]}, "structure_after_r2SCAN": {"cell_angstrom": [10.5, 10.5, 29.0], "elements": "O O O Si O O Si O O Si Si Si O O Si Si O Si O Si O Si Si Si O O Si O Si O O O Si Si O O Si O O Si O O Si O O O O O O O O O O Si O Si Si O O Si O O O O O O O O Si O O O O O O O Hf Hf Hf Hf Hf Hf O Hf O Hf O O O O Hf O Hf O O O Hf O O Hf O O O O O O Hf Hf O O O O Hf Hf O O O O O O O O O O Hf O O O O O Hf Hf Hf Hf O Hf O Hf O O O O O Hf Nb O O Na O Na O Na O Nb O Na Nb O O O O O O Nb", "tags": "10010000100000111011110111110010001010000100001011110011000110000111010121122221211111121222112222112211111121212121211121222121221122221212122111111111111111111111", "positions_angstrom": [[0.78, 8.522, 15.636], [1.394, 6.51, 7.454], [8.62, 4.161, 5.197], [1.538, 4.27, 11.231], [8.257, 10.079, 8.736], [5.277, 7.773, 5.668], [3.845, 8.242, 6.236], [9.301, 0.424, 6.635], [5.207, 8.334, 10.137], [4.896, 7.31, 8.947], [1.675, 0.043, 8.822], [8.517, 4.153, 8.325], [9.757, 8.275, 7.368], [2.667, 0.768, 7.785], [7.521, 0.699, 9.778], [9.237, 1.86, 12.13], [3.717, 4.832, 14.39], [6.628, 7.547, 6.522], [4.763, 5.88, 9.635], [7.178, 7.857, 13.846], [4.214, 2.121, 10.078], [9.514, 7.646, 10.819], [4.367, 3.67, 6.239], [6.533, 8.688, 11.01], [8.603, 1.342, 10.769], [0.176, 4.129, 10.397], [9.306, 4.688, 11.038], [6.261, 8.172, 12.508], [2.022, 5.938, 6.072], [6.277, 7.185, 8.089], [10.321, 8.955, 11.388], [3.202, 4.806, 6.105], [3.911, 0.792, 6.775], [8.727, 9.536, 7.286], [6.66, 2.045, 9.342], [3.847, 7.892, 7.84], [0.876, 10.206, 11.677], [3.892, 2.138, 5.817], [4.679, 3.568, 7.829], [0.535, 7.675, 8.175], [0.061, 2.708, 6.366], [8.593, 1.39, 13.529], [7.195, 4.681, 5.867], [7.486, 8.92, 6.455], [1.434, 8.998, 8.418], [0.747, 5.16, 5.355], [0.181, 1.122, 12.091], [3.81, 9.864, 5.994], [10.39, 7.129, 9.552], [6.626, 10.281, 10.767], [7.962, 8.011, 10.546], [4.176, 1.869, 12.965], [7.202, 4.192, 7.405], [10.064, 4.243, 6.016], [9.032, 3.533, 12.186], [3.926, 5.455, 10.928], [5.148, 2.332, 8.757], [7.341, 6.294, 5.806], [0.371, 0.977, 8.621], [3.854, 2.645, 11.585], [1.891, 10.487, 10.424], [2.702, 7.331, 5.482], [9.688, 4.899, 7.468], [8.979, 2.593, 8.441], [5.714, 4.137, 5.389], [1.333, 5.126, 12.59], [4.618, 4.124, 11.616], [8.248, 4.737, 9.81], [9.943, 1.676, 7.49], [3.666, 6.504, 12.108], [5.21, 1.019, 7.771], [6.468, 8.658, 15.106], [10.776, 0.191, 23.784], [1.212, 6.002, 15.054], [4.198, 1.103, 18.74], [2.027, 2.585, 21.768], [3.779, 4.002, 22.249], [2.026, 1.339, 23.355], [9.032, 6.584, 23.359], [7.965, 1.186, 17.603], [7.279, 4.003, 22.248], [5.517, 10.012, 19.463], [9.103, 0.281, 15.992], [9.158, 4.56, 19.019], [5.702, 3.218, 14.926], [4.517, 4.443, 16.337], [8.781, 2.893, 17.926], [9.038, 7.833, 21.776], [6.684, 1.21, 19.167], [2.028, 5.112, 21.968], [10.779, 9.248, 22.262], [2.03, 7.834, 21.775], [2.052, 8.454, 19.432], [3.3, 7.752, 14.612], [10.782, 7.88, 23.738], [3.778, 7.882, 23.732], [9.028, 1.337, 23.354], [3.776, 2.634, 23.724], [1.535, 0.525, 16.014], [2.274, 9.539, 14.767], [10.777, 2.633, 23.729], [5.527, -0.136, 21.965], [10.8, 9.094, 20.247], [1.803, 2.584, 18.3], [5.186, 6.298, 16.327], [5.65, 9.004, 17.857], [5.594, 2.958, 19.55], [1.355, 6.63, 16.977], [5.53, 5.116, 21.96], [1.657, -0.181, 18.402], [7.276, 2.633, 23.719], [3.812, 3.957, 20.037], [3.776, 9.25, 22.258], [9.047, 8.322, 19.579], [3.783, 5.439, 23.777], [10.636, 8.013, 18.037], [9.03, -0.14, 21.969], [10.752, 4.027, 20.112], [6.634, 0.946, 16.046], [3.79, 9.19, 20.121], [3.778, 0.194, 23.78], [10.658, 5.197, 17.803], [2.026, -0.138, 21.97], [5.525, 2.59, 21.765], [7.277, 9.251, 22.257], [7.224, 9.073, 20.132], [7.28, 5.44, 23.776], [9.054, 10.141, 18.406], [9.034, 2.584, 21.767], [9.03, 5.113, 21.965], [10.644, 9.823, 17.03], [4.768, 8.206, 16.282], [5.526, 1.34, 23.349], [5.531, 6.586, 23.355], [10.778, 5.438, 23.781], [10.779, 4.0, 22.253], [5.614, 3.71, 17.784], [2.03, 6.585, 23.36], [8.483, 6.478, 19.15], [7.281, 7.882, 23.729], [2.915, 8.055, 17.37], [5.529, 7.838, 21.773], [7.275, 0.193, 23.778], [2.035, 4.515, 19.165], [2.756, 1.29, 17.501], [7.562, 6.352, 14.003], [2.803, 4.999, 17.28], [6.212, 6.427, 19.932], [8.439, 8.963, 13.708], [0.652, 1.391, 20.12], [4.072, -0.25, 15.466], [6.101, 4.814, 13.36], [2.247, 2.866, 11.586], [2.624, 6.091, 13.781], [6.182, 0.469, 13.637], [9.676, 5.593, 14.021], [7.768, 0.027, 14.565], [1.786, 9.77, 12.923], [3.67, 2.303, 16.132], [7.202, 4.055, 20.063], [2.528, 5.049, 10.232], [9.425, 6.201, 11.675], [1.99, 6.49, 19.263], [5.025, 1.529, 14.72]]}, "run_times": ["melt and quench of 2 cells with the learned potential PET-MAD, 64 runs (164 atoms): 2,143 to 8,063 s each on 4 vCPUs (AMD EPYC, Intel Xeon).", "r²SCAN relaxation, 127 runs (164 atoms): 98 to 1,112 s each on 16 vCPUs (AMD EPYC, Intel Xeon).", "HSE06 single point, 3 runs (164 atoms): 463 to 929 s each on 16 vCPUs (AMD EPYC, Intel Xeon)."]}